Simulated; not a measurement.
{"formula": "Na6ZnSn2", "space_group": "C2/m", "property": "surface energy and work function", "of": {"face": "(0 1 0)", "termination": "Na6ZnSn2, with Na6ZnSn2 at 2.73 Å beneath it as cut"}, "method": {"name": "r²SCAN on a slab", "program": "dft", "known_error": "In our r²SCAN tests, work functions were 0.2 eV too low on average and up to 0.7 (37 faces of 16 crystals), and five elements' mean surface energies within 21% of measurement; compounds' are untested."}, "notes": ["The surface stress is rough: in our test on one face of a metal, it went from 0.8 to 1.9 N/m with the mesh and the thickness.", "The cut breaks 13.0 Na–Sn (3.27 to 3.48 Å), 8.7 Na–Na (3.19 to 3.66 Å) and 8.7 Na–Zn (3.43 to 3.77 Å) bonds per nm², besides 4.3 Na–Na (4.07 Å) contacts, for the two new faces together.", "The slab is bare and stoichiometric. A learned potential (PET-OMat) chose its cut and starting positions, from which r²SCAN relaxed it. A reconstruction may have been missed, and no other thickness was tried.", "The values leave out spin–orbit coupling."], "caution": "The crystal's structure or ground state is in some doubt; see the notes after the results.", "values": {"surface_energy_J_per_m2": 0.42, "work_function_eV": 3.07, "tensile_surface_stress_averaged_over_directions_N_per_m": -0.2, "outer_atoms_move_out_from_slab_middle_A": {"Na": {"least": -0.14, "greatest": 0.19}, "Zn": -0.42, "Sn": -0.21}}, "structure": {"cell": {"a": 10.017, "b": 5.459, "c": 9.329, "beta": 98.34}, "sites": [["Na", "4i", 0.1743, 0, 0.5916], ["Na", "4i", 0.2929, 0, 0.9305], ["Na", "4i", 0.4701, 0, 0.2729], ["Zn", "2a", 0, 0, 0], ["Sn", "4i", 0.145, 0, 0.2496]], "relaxed_in": "r²SCAN", "starting_structure": "a measured one from the Crystallography Open Database", "slab": {"atoms": 36, "thickness_A": 10.9, "surface_cell": {"a": 9.33, "b": 10.02, "gamma": 81.7}}}, "ground_state": {"method": "r²SCAN", "program": "dft", "energy_above_hull_meV_per_atom": 0, "magnetic_order": "none"}, "notes_on_the_results": {"notes": ["The slab has a gap of 0.14 eV, at whose middle the Fermi level is taken.", "The remaining notes are on the crystal's structure and ground state.", "In r²SCAN, a gap as narrow as this crystal's is often half the real one, or less."]}, "run_times": {"this_property": ["The learned potential PET-OMat, first guess at the structure, which DFT may not use (9 atoms): 10 s on 4 vCPUs (AMD EPYC).", "The learned potential PET-OMat, screening and relaxations of candidate slabs, 3 runs (at most 128 atoms): from 29 s (1 face) to 4.5 min (15 faces) on 16 vCPUs (Intel Xeon), summing to 6.0 min.", "r²SCAN relaxation in a fixed cell, 3 runs (cell with vacuum, 4 steps): from 9 s (18 atoms, 49 k-points) to 66 s (36 atoms, 16 k-points) on 16 vCPUs, summing to 97 s.", "r²SCAN single point, 6 runs: from 12 s (9 atoms, 864 k-points) to 1.7 min (36 atoms, 36 k-points, cell with vacuum) on 16 vCPUs, summing to 4.3 min.", "r²SCAN single point with band energies, 2 runs (cell with vacuum): 21 s (18 atoms, 100 k-points, bands at 24 k-points) and 68 s (36 atoms, 36 k-points, bands at 14 k-points) on 16 vCPUs.", "Together these used 3.6 vCPU-hours.", "These runs were for 3 cuts of its faces together."]}}